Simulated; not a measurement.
{"formula": "Nb2RuPtSn2", "space_group": "I-42d", "property": "surface energy and band edges", "of": {"face": "(1 0 1)", "terminations": ["half a plane of Pt, with NbSn at 0.69 Å and Pt at 1.39 Å beneath it as cut", "half a plane of Pt, with NbSn at 0.73 Å and Ru at 1.39 Å beneath it as cut"]}, "method": {"name": "r²SCAN on a slab, with HSE06 for the band edges that are marked so", "program": "dft", "known_error": "In our tests on ten faces, ionisation energies were on average 0.4 eV off in HSE06 and 0.8 in r²SCAN, and up to 1.1 and 1.7 too low (MgO), and seven faces' affinities 0.3 and 0.4 eV off on average, and up to 0.9 and 1.2; the surface energy is untested."}, "notes": ["The band edges given are the crystal's own.", "The surface stress is rough: in our test on one face of a metal, it went from 0.8 to 1.9 N/m with the mesh and the thickness.", "The cut leaves half of one plane on each side, and a face that ends in a whole plane can have very different values.", "The slab's two sides differ, so its energy and stress are their means, and any pair of numbers is in the order of the terminations.", "The slab is bare and stoichiometric. A learned potential (PET-OMat) chose its cut and starting positions, from which r²SCAN relaxed it, with its middle held. A reconstruction may have been missed.", "The values leave out spin–orbit coupling.", "The remaining notes are on the crystal's structure and ground state.", "In an intermetallic compound, boride, carbide or silicide of a transition metal, the gap in r²SCAN can be too wide as well as too narrow."], "caution": "Some of these results are doubtful; see the notes after them.", "structure": {"cell": {"a": 6.215, "c": 12.394}, "sites": [["Nb", "8d", 0.241, 0.25, 0.125], ["Ru", "4a", 0, 0, 0], ["Pt", "4b", 0, 0, 0.5], ["Sn", "8d", 0.7531, 0.25, 0.125]], "relaxed_in": "r²SCAN", "starting_structure": "a calculated one from the Open Quantum Materials Database", "slab": {"atoms": 72, "thickness_A": 16.7, "surface_cell": {"a": 7.6, "b": 11.62, "gamma": 102.5}}}, "values": {"mean_surface_energy_J_per_m2": 2.19, "ionisation_energy_eV": [4.78, 4.7], "electron_affinity_eV": [4.02, 3.94], "ionisation_energy_hse06_eV": [4.87, 4.86], "electron_affinity_hse06_eV": [3.72, 3.71], "work_function_eV": [4.39, 4.31], "mean_tensile_surface_stress_averaged_over_directions_N_per_m": 1.8, "outer_atoms_move_out_from_slab_middle_A": [{"Pt": -0.22}, {"Pt": -0.21}]}, "ground_state": {"method": "r²SCAN", "program": "dft", "energy_above_hull_meV_per_atom": 0, "magnetic_order": "none"}, "notes_on_the_results": {"notes": ["The slab has no gap, because its faces have states of their own or charge passes between them. Moments or a larger reconstruction could open a gap and lower the energy.", "The band edges in HSE06 rest on its gap for the crystal, of 1.15 eV. In our tests on eight semiconductors of Ru or Ir, HSE06's gaps were 0.3 eV wider than measured on average, and r²SCAN's were the nearer in six.", "HSE06 was run on a mesh that is coarse for a slab with no gap, so its band edges are less sure.", "The cut breaks 13.9 Nb–Sn (3.10 to 3.18 Å), 7.0 Nb–Pt (2.72 Å), 7.0 Pt–Sn (2.70 Å), 2.3 Nb–Ru (2.66 Å) and 2.3 Ru–Sn (2.68 Å) bonds per nm², for the two new faces together.", "Another cut of this face gives 2.2 J/m², as the mean of its two sides.", "Another cut of this face gives 2.24 J/m²."]}, "run_times": {"this_property": ["The learned potential PET-OMat, first guess at the structure, which DFT may not use (12 atoms): 6 s on 4 vCPUs (AMD EPYC).", "The learned potential PET-OMat, screening and relaxations of candidate slabs, 4 runs (at most 128 atoms): from 33 s (1 face) to 4.7 min (12 faces) on 16 vCPUs (AMD EPYC), summing to 7.2 min.", "r²SCAN relaxation in a fixed cell, 18 runs (cell with vacuum): from 31 s (24 atoms, 16 k-points, 9 steps) to 6.6 min (72 atoms, 20 k-points, 6 steps) on 16 vCPUs, summing to 41 min.", "r²SCAN single point, 33 runs: from 22 s (48 atoms, 8 k-points, cell with vacuum) to 7.3 min (72 atoms, 45 k-points, cell with vacuum) on 16 vCPUs, summing to 84 min.", "r²SCAN single point, 3 runs: from 51 s (24 atoms, 16 k-points, cell with vacuum) to 59 s (12 atoms, 140 k-points) on 4 vCPUs (Intel Xeon), summing to 2.8 min.", "r²SCAN single point with band energies (60 atoms, 64 k-points, bands at 20 k-points, cell with vacuum): 11 min on 16 vCPUs (Intel Xeon).", "r²SCAN single point with band energies (12 atoms, 75 k-points, bands at 1 k-point): 14 s on 4 vCPUs (Intel Xeon).", "HSE06 single point with band energies (12 atoms, 75 k-points, bands at 3 k-points): 87 s on 16 vCPUs (Intel Xeon).", "HSE06 single point, 6 runs (cell with vacuum): from 3.7 min (36 atoms, 9 k-points) to 20 min (48 atoms, 8 k-points) on 16 vCPUs (Intel Xeon), summing to 50 min.", "Together these used 52 vCPU-hours.", "These runs were for 6 cuts of its faces together."]}}